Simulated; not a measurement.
{"formula": "KMgF3", "space_group": "Pm-3m", "property": "Seebeck coefficient against doping and temperature", "of": {"carriers": "holes"}, "method": {"name": "Boltzmann equation at a constant relaxation time, on r²SCAN's bands with spin–orbit coupling", "program": "The DFT code and BoltzTraP2 26.3.1", "known_error": "In our only tests with gaps over 1 eV in r²SCAN, on three oxides and TiCoSb, whose gaps reach 2.2 eV, it fell short of all 14 measured coefficients, typically by a third."}, "notes": ["BoltzTraP2 interpolated the bands from 82 k-points that symmetry leaves distinct, and misses further points near the edges by about 1 meV.", "Each mass is that of one parabolic band with as many holes and the same conductivity or Seebeck coefficient.", "While one sign of carrier conducts, the coefficient depends on how the relaxation time changes with energy, and not on its length. The second set of values has scattering in proportion to the density of states, which in doped crystals missed measurements by more, nearly always falling short, and sometimes had the wrong sign.", "Doping only moves the Fermi level in the static crystal's bands, which is crude at 10²¹ per cm³. Phonon drag and polarons are left out, and whether the crystal can be so doped or so heated isn't calculated.", "The remaining notes are on the crystal's structure and ground state.", "The gap of a halide in r²SCAN is typically 25 to 35% too narrow, by our tests."], "caution": "Some of these results are doubtful; see the notes after them.", "values": {"net_doping_per_cm3": [1e+18, 1e+19, 1e+20, 1e+21], "seebeck_coefficient_microvolt_per_K": {"300 K": [806, 608, 410, 214], "600 K": [870, 672, 474, 276], "900 K": [909, 710, 512, 314]}, "seebeck_coefficient_with_scattering_by_density_of_states_microvolt_per_K": {"300 K": [766, 568, 372, 192], "600 K": [848, 649, 451, 255], "900 K": [882, 684, 485, 287]}, "conductivity_over_relaxation_time_1e18_per_ohm_m_s": {"300 K": [0.0074, 0.074, 0.74, 7.3], "600 K": [0.0068, 0.068, 0.68, 6.8], "900 K": [0.0063, 0.063, 0.63, 6.2]}, "fermi_level_below_the_valence_band_top_eV": {"300 K": [-0.18, -0.12, -0.06, 0.01], "600 K": [-0.4, -0.29, -0.17, -0.04], "900 K": [-0.65, -0.47, -0.29, -0.11]}, "conductivity_mass_in_electron_masses": {"300 K": [3.8, 3.8, 3.8, 3.9], "600 K": [4.1, 4.1, 4.1, 4.2], "900 K": [4.5, 4.5, 4.5, 4.6]}, "seebeck_mass_in_electron_masses": {"300 K": [11, 11, 11, 11], "600 K": [9.2, 9.2, 9.2, 9.0], "900 K": [8.3, 8.3, 8.3, 8.2]}, "highest_power_factor_over_relaxation_time_1e10_W_per_m_K2_s": {"300 K": 33, "600 K": 51, "900 K": 61}, "doping_at_that_power_factor_per_cm3": {"300 K": 1e+21, "600 K": 1e+21, "900 K": 1e+21}, "seebeck_coefficient_at_that_power_factor_microvolt_per_K": {"300 K": 214, "600 K": 276, "900 K": 314}, "gap_of_these_bands_eV": 8.29}, "structure": {"cell": {"a": 3.981}, "sites": [["K", "1a", 0, 0, 0], ["Mg", "1b", 0.5, 0.5, 0.5], ["F", "3c", 0, 0.5, 0.5]], "relaxed_in": "r²SCAN", "starting_structure": "a measured one from the Crystallography Open Database"}, "ground_state": {"method": "r²SCAN", "program": "dft", "energy_above_hull_meV_per_atom": 0, "magnetic_order": "none"}, "notes_on_the_results": {"notes": ["The bands have a gap of 8.29 eV, against a gap of 8.30 eV without spin–orbit coupling.", "Within 0.3 eV of their top, the valence bands have maxima at R (one valley, shared by 2 bands) and at R (one valley, 0.03 eV lower). Valleys with a barrier of under 15 meV between them count as one.", "The highest power factor is sought among the dopings of 10¹⁷ to 10²¹ per cm³ that give the coefficient the carriers' own sign, and leave the Fermi level within 0.5 eV of the gap. At 300, 600 and 900 K it is still rising at one of those limits."]}, "run_times": {"this_property": ["r²SCAN+SOC single point with band energies, 3 runs (5 atoms, 128 k-points): from 6 s (bands at 10 k-points) to 12 s (bands at 72 k-points) on 4 vCPUs, summing to 25 s.", "BoltzTraP2, band interpolation and Boltzmann transport (5 atoms, 7 bands, 82 irreducible k-points): 8 s on 4 vCPUs (AMD EPYC).", "BoltzTraP2, band interpolation and search for valleys (5 atoms, 7 bands, 82 irreducible k-points): 4 s on 4 vCPUs (AMD EPYC).", "Together these used 2.5 vCPU-minutes."]}}